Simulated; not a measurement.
{"formula": "CuZn2InSe4", "space_group": "I-42m", "property": "point defect", "of": {"defect": "Cu vacancy"}, "method": {"name": "HSE06 supercell at one k-point, with the atoms held where r²SCAN left them after a search in PBEsol, and corrected for its size", "program": "VASP 6.6.1, with our DFT code for the band gap and the permittivities, and pydefect 0.10.1 for the correction", "known_error": "This sort of defect wasn't checked systematically, but donors' levels deeper than 0.1 eV were 0.3 eV from measured ones on average, and anion vacancies' 0.5 eV."}, "notes": ["Charges from +1 to −1 were calculated, in a supercell of 48 atoms whose images lie 10.7 Å apart. There, at one mean-value k-point, away from Γ, VASP relaxed six defect structures with PBEsol, and then, with r²SCAN, the best at each charge that the defect held. A relaxation stops, often at its first step in the second functional, once it is predicted to gain under 4 meV more in the first or 8 meV in the second, and that gain is counted. One that runs out of steps may have up to 50 meV left. The size correction (after Kumagai and Oba) uses a static permittivity of 11.0 to 11.2 by axis.", "A shallow level's depth isn't the hybrid's own, since the model takes its mass and permittivity from the study in r²SCAN.", "The remaining notes are on the crystal's structure and ground state.", "r²SCAN puts Cu's and Ag's filled d levels too high, so such a compound's gap is typically 0.6 to 1.1 eV too narrow, and can close."], "caution": "Some of these results are doubtful; see the notes after them.", "values": {"host_band_gap_eV": 1.43, "stable_charges": [0, -1], "transition_levels": [{"charges": "0/-1", "above_valence_band_eV": 0.06, "below_conduction_band_eV": 1.37, "kind": "shallow acceptor"}]}, "structure": {"cell": {"a": 5.735, "c": 11.497}, "sites": [["Cu", "2a", 0, 0, 0], ["Zn", "4d", 0, 0.5, 0.25], ["In", "2b", 0, 0, 0.5], ["Se", "8i", 0.2356, 0.2356, 0.1284]], "relaxed_in": "r²SCAN", "starting_structure": "a calculated one from the Materials Project"}, "ground_state": {"method": "r²SCAN", "program": "our DFT code", "energy_above_hull_meV_per_atom": 5, "magnetic_order": "none"}, "notes_on_the_results": {"notes": ["VASP then ran HSE06 on two of the defect's structures and on the perfect cell, with the atoms held. Those are the states that were stable in r²SCAN or might become so, and the hybrid hasn't tested any other charge. The valence-band top is the perfect cell's highest level, moved by r²SCAN's step from its k-point to the true top, and the gap of 1.4 eV is HSE06's by our DFT code.", "As the Fermi level rises through the gap, the defect's charge goes from 0 to −1. (0/−1) is shallow: no deeper state of its hole was found, and a hydrogen-like model with a calculated band mass of 0.58 free-electron masses binds it by roughly 0.064 eV. No positive state was found to be stable in the gap.", "Counting from the valence-band top, the study from r²SCAN's energies, in the same gap, has (0/−1) shallow, about 0.064 eV from the valence-band top by a hydrogen-like model.", "At a charge of −1, its 4 nearest Se (at first 2.41 Å away) move about 0.1 Å inwards.", "In HSE06 some of the charge is in a band at a charge of 0, so that state is left out.", "These further numbers aren't settled. A state at a charge of 0 isn't counted, since some of the charge is in a band. If it is counted, then by HSE06's own states, at 0 and −1, (0/−1) lies 0.05 eV above the valence-band top. The energy of so spread a hole depends on the cell. At its one k-point, the perfect crystal's highest filled level lies 0.20 eV below the valence-band top, and the hole gains up to 0.12 eV by exchange with itself."]}, "run_times": {"this_property": ["Our DFT code, r²SCAN single point (8 atoms, 75 k-points): 10 s on 4 vCPUs (AMD EPYC).", "Our DFT code, HSE06 single point (8 atoms, 75 k-points): 33 s on 16 vCPUs (AMD EPYC).", "Our DFT code, r²SCAN single point with band energies (8 atoms, 5×5×5 k-mesh, bands at 4 k-points): 12 s on 4 vCPUs (AMD EPYC).", "Our DFT code, r²SCAN DFPT Γ-point phonons, permittivity and Born charges with their ground state (8 atoms, 200 k-points, further k-points of its own for the field's response): 70 s on 16 vCPUs (AMD EPYC).", "pydefect, finite-size charge corrections, 6 runs: 2 s each on 4 vCPUs, summing to 12 s.", "Its runs, timed or not, include those on the perfect crystal, and the semilocal search for the defect's structures."]}}